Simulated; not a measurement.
{"material": "amorphous Si₂₇Se₇₃", "nominal_atomic_percent": {"Se": 73.0, "Si": 27.0}, "how_its_cells_were_made": "A learned potential (a NEP) cooled 6 melts of about 100 atoms (starting temperature 1200 K) at 0.7 K/ps, under 0.3 GPa, and another, PET-MAD, annealed them. VASP, in r²SCAN+rVV10 without spin, then relaxed each glass's atoms and volume at 0 K. The melts were cooled under a load, which was chosen to bring six trial glasses near their measured densities. So fast a quench leaves more disorder than a real glass has, and the composition may really crystallise or unmix.", "cell": "Number 2 of 6. One cell's values scatter about the glass's.", "atoms_in_the_cell": {"Se": 73, "Si": 27}, "structure": {"method": "A learned potential's quench, last relaxed in r²SCAN+rVV10 by our DFT code.", "cubic_cell_side_angstrom": 14.762, "positions_angstrom": {"Se": [[7.2, 10.72, 10.4], [11.41, 10.03, 2.97], [14.36, 0.93, 7.26], [2.4, 9.09, 11.43], [13.92, 12.38, 3.85], [4.22, 14.52, 2.78], [0.34, 8.15, 14.48], [2.55, 1.45, 12.33], [11.54, 1.41, 8.82], [9.68, 1.27, 1.57], [8.38, 1.24, 10.43], [7.86, 14.7, 4.45], [1.11, 0.21, 5.58], [3.27, 5.31, 7.15], [9.93, 3.72, 12.7], [5.06, 7.1, 9.68], [11.35, 7.46, 8.6], [13.47, 14.18, 11.48], [2.27, 5.31, 12.28], [14.43, 10.53, 9.71], [7.6, 4.83, 0.26], [10.02, 7.11, 5.4], [0.39, 6.75, 9.21], [13.25, 12.46, 13.13], [10.85, 0.85, 6.6], [0.84, 12.67, 5.5], [10.29, 12.64, 9.67], [0.79, 0.96, 9.25], [8.67, 13.21, 13.07], [2.63, 3.87, 3.72], [4.06, 3.46, 0.38], [2.81, 6.64, 1.05], [10.7, 12.27, 5.96], [8.89, 4.56, 8.17], [10.27, 10.09, 12.32], [13.09, 9.55, 6.27], [1.31, 0.78, 14.23], [7.01, 13.63, 8.07], [4.82, 1.23, 6.11], [9.43, 10.37, 6.61], [13.32, 8.53, 3.15], [5.65, 5.8, 3.37], [13.65, 8.68, 12.68], [3.23, 13.49, 8.06], [11.57, 0.64, 12.06], [6.54, 7.41, 7.86], [8.57, 7.08, 10.96], [6.91, 1.46, 13.87], [7.02, 8.63, 1.37], [11.32, 4.74, 1.46], [12.28, 4.38, 6.77], [12.85, 1.2, 0.45], [1.73, 3.17, 9.36], [0.32, 4.22, 0.72], [10.38, 7.33, 14.29], [12.69, 2.21, 3.81], [13.58, 7.26, 1.26], [0.63, 6.69, 5.3], [5.36, 7.06, 13.2], [5.53, 12.05, 5.38], [6.39, 2.65, 2.83], [9.26, 3.64, 4.59], [13.96, 3.12, 12.13], [4.06, 11.58, 9.16], [5.74, 10.74, 13.63], [6.3, 4.06, 11.4], [0.77, 11.95, 13.18], [2.47, 9.05, 7.56], [7.15, 12.28, 2.08], [3.93, 10.85, 2.21], [5.35, 14.01, 11.48], [6.99, 5.32, 6.98], [4.05, 7.38, 4.11]], "Si": [[7.37, 0.08, 12.12], [12.27, 11.11, 4.79], [8.46, 1.88, 3.38], [2.31, 4.83, 14.51], [6.45, 6.35, 11.34], [1.25, 8.88, 9.47], [0.4, 10.15, 11.84], [14.5, 2.43, 14.24], [5.77, 0.85, 4.08], [7.68, 3.5, 13.14], [8.87, 8.32, 12.84], [5.94, 10.62, 1.13], [5.99, 12.58, 9.81], [2.68, 5.74, 5.0], [9.81, 5.11, 14.51], [11.57, 2.51, 1.84], [1.65, 6.92, 7.34], [3.91, 4.93, 2.13], [11.22, 2.83, 5.47], [10.55, 5.83, 7.21], [11.01, 8.71, 6.71], [6.77, 8.72, 13.87], [9.0, 11.74, 11.36], [5.16, 12.51, 3.18], [1.4, 3.3, 11.6], [5.11, 13.82, 6.8], [10.34, 0.08, 10.23]]}}, "density": {"method": "The volume that VASP's r²SCAN+rVV10 gave after the learned potential's quench.", "known_error": "It was about 4% under the measured density in 32 chalcogenide glasses and films.", "g_per_cm3": 3.37}, "thermal_conductivity": {"method": "Calculated by the harmonic theory of Allen and Feldman, in r²SCAN+rVV10 without spin, by our plane-wave PAW DFT code. That relaxed the cell's atoms again at its volume, to 0.003 eV/Å, and found its force constants by perturbation theory, at 300 eV and Γ. They were interpolated to 4×4×4 wavevectors, with the long-ranged forces of the Born charges. A mode's diffusivity sums its couplings to the others by the heat flux, and we gave that sum's delta function a Gaussian's standard deviation of 0.45 meV, which is four spacings of the lower half of the modes. The modes have Bose–Einstein statistics, and the structure is frozen at every temperature. Anharmonicity, the long free paths of sound waves, any electrons' heat and a film's interfaces are left out.", "known_error": "It usually reads low, and it failed its check on changes. For about 35 chalcogenide glasses and films at room temperature, it gave a median of about 0.75 of the measured value, and 0.6 to 1.15 for eight in ten. Most bulk selenides read about 0.7, as did Ge₂Sb₂Te₅, the best-measured film, while one laboratory's films and two Te-rich glasses mostly read high. It followed the changes among bulk Ge–Ga–Se glasses, but among like tellurides it did worse than assuming none. Other temperatures are unchecked, and many such glasses soften or crystallise below 600 K.", "at_300_k_w_per_m_k": 0.137, "along_x_y_and_z_at_300_k_w_per_m_k": [0.0908, 0.158, 0.162], "by_temperature_w_per_m_k": {"100 K": 0.112, "150 K": 0.123, "200 K": 0.13, "250 K": 0.134, "300 K": 0.137, "400 K": 0.141, "500 K": 0.142, "600 K": 0.143}}, "dielectric_response": {"method": "Perturbation theory in r²SCAN+rVV10 by our DFT code, on one shifted k-point, with the ions' part from the harmonic modes at Γ. One soft mode can dominate that part in a cell.", "known_error": "These weren't checked against measurements, and defect levels in a quenched cell's gap can inflate them. In 99 chalcogenide cells the electronic constant was a median 6% above that of a method in VASP, and the static one 9%.", "electronic_dielectric_constant": 4.71, "static_dielectric_constant": 5.76, "mean_born_charges_e": {"Se": -0.82, "Si": 2.21}}, "run_times": ["r²SCAN+rVV10 relaxation, perturbation theory with a field and Allen–Feldman sums in our DFT code (100 atoms): 1,187 s on 16 vCPUs (AMD EPYC)."]}